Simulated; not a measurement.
{"material": "amorphous SiO₂/largely crystalline HfO₂ with an oxide layer of 50% Ba and 50% Bi", "family": "dipole layers between amorphous silica and largely crystalline hafnia", "design": {"dopant": "Ba", "codopant": "Bi", "share": 50}, "added_cations_1e14_per_cm2": {"Ba": 3.63, "Bi": 3.63}, "method": "Learned potentials made this structure. NEP89 quenched the two films, and PET-MAD relaxed them, and then, with every mass set to 25 u, melted the middle of the stack at 5000 K, held it at 3200 K for 4.5 ps, cooled it to 1400 K in 9 ps and then to 100 K, and relaxed it. r²SCAN at 500 eV (PAW, Γ point, dipole correction) then relaxed it for up to 12 steps, towards 0.12 eV/Å. Atoms tagged 0 stayed where the potentials put them, and those tagged 2 moved as one body. The undoped stacks' and crystalline oxides' values were calculated beforehand in the DFT code, with the same PAW files. A threshold shift is the vacuum step of a blank, which is the same stack with a layer of HfO₂, less this stack's.", "check_against_measurements": "This method missed its check: for six elements, differences between mean shifts were 0.32 V off, where 0.25 was allowed and predicting no change gives 0.44. That supports a large change's direction, and not its size. The other quantities are unchecked. No measured shift was compared for Ba. No measured shift was compared for Bi.", "limits": "There is no silicon channel, gate metal or fixed charge, and the layer was put at the interface by hand. The potentials have no explicit long-range electrostatics. PET-MAD's energies favour large dipoles more than r²SCAN's do, so it probably exaggerates differences between layers. The slab's free faces can set its gap. The melt's height is fixed by an assumed volume for each oxide, which the added thickness mostly repeats.", "note": "This is one small glass. Its step scatters from glass to glass by 0.6 to 1.2 V, depending on the layer, so only the mean of many is a prediction. A state's shares are as the DFT code divides it among the atoms, and another division would give other shares.", "zero_of_the_shifts": "The blank only adds HfO₂ to HfO₂, which should shift nothing, yet its vacuum step lies 0.26 ± 0.05 V from that of the stack with no layer, for an unknown cause. So the zero of these shifts is unsure by about that much, and those from the blank were mostly more negative than the measured ones.", "threshold_shift_of_all_cells_V": {"mean": -1.156, "standard_error": 0.077, "cells": 127, "mean_from_the_stack_with_no_layer": -0.893}, "r2SCAN": {"vacuum_step_hafnia_less_silica_eV": 0.371, "slab_gap_eV": 3.352, "highest_filled_state_shares": {"O": 0.95, "Si": 0.0, "Hf": 0.04, "Ba": 0.0, "Bi": 0.0}, "lowest_empty_state_shares": {"O": 0.5, "Si": 0.03, "Hf": 0.08, "Ba": 0.23, "Bi": 0.16}, "threshold_shift_V": -1.799, "largest_force_left_eV_per_angstrom": 0.095, "dopants": {"Ba": {"effective_coordination_number": 5.07, "oxygen_bond_angstrom": 2.687, "share_of_its_oxygens_on_Si": 0.53, "share_of_its_oxygens_on_Hf": 0.53}, "Bi": {"effective_coordination_number": 3.88, "oxygen_bond_angstrom": 2.204, "share_of_its_oxygens_on_Si": 0.36, "share_of_its_oxygens_on_Hf": 0.64}}, "Si_O_Si_bridges": 43, "oxygens_on_one_Si": 10, "O_O_bonds": 0}, "structure_from_the_learned_potentials": {"cell_angstrom": [10.5, 10.5, 30.0], "elements": "O Si Si Si O O O Si O O O Si Si O Si O Si Si Si O Si O O Si O O O Si Si O O O O O Si O O Si O O Si O O O O Si O O Si O O O O Si O Si O O O Si Si O O Si O O O O O O O O O O O O O O O Hf O O O Hf O O O Hf O O Hf O Hf O O O O Hf O O O Hf O O Hf O O Hf Hf Hf O O O Hf O Hf O O O O O Hf Hf Hf Hf O O O Hf Hf O O Hf O O O Hf Hf Hf O Hf O O O Ba O O O Bi Ba O O Ba O O O Bi Ba O O Bi Bi", "tags": "001111000001101110010001101001100011101001111100110101001111100011011110122121111112121212212111211222211221211221212212121221111222122211212221111111111111111111", "positions_angstrom": [[3.377, 3.662, 6.069], [4.443, 4.417, 7.053], [7.106, 6.439, 9.248], [0.038, 1.28, 16.575], [6.493, 8.069, 12.144], [3.702, 7.371, 12.413], [4.053, 10.207, 8.518], [3.452, 9.07, 7.515], [10.32, 10.194, 5.882], [0.429, 7.787, 7.166], [9.6, 4.135, 7.38], [4.902, 8.512, 12.188], [4.662, 10.417, 9.97], [0.727, 4.237, 5.425], [5.443, 4.684, 13.948], [3.621, 0.841, 10.78], [9.562, 7.474, 10.71], [1.226, 7.245, 8.514], [0.24, 4.218, 8.499], [3.95, 4.945, 13.278], [5.361, 7.169, 6.997], [0.87, 9.965, 8.337], [9.397, 2.346, 5.392], [7.784, 8.995, 12.627], [0.917, 1.169, 10.144], [4.699, 8.564, 6.611], [7.626, 2.511, 10.936], [9.644, 3.925, 5.794], [10.428, 0.563, 9.012], [9.216, 8.509, 11.916], [8.95, 0.374, 9.76], [4.219, 6.012, 6.93], [7.773, 5.666, 8.025], [6.551, 6.678, 6.005], [2.186, 1.563, 11.115], [5.174, 3.153, 10.768], [10.458, 3.964, 10.097], [0.819, 9.331, 6.837], [0.386, 2.336, 15.357], [2.749, 7.837, 8.352], [1.814, 3.294, 6.272], [8.224, 7.454, 9.808], [1.809, 1.296, 12.636], [10.376, 10.308, 15.882], [6.478, 4.13, 12.737], [3.255, 5.836, 12.109], [6.019, 4.172, 6.66], [0.948, 5.666, 8.61], [7.617, 0.876, 10.559], [6.18, 0.547, 9.873], [9.992, 1.498, 7.759], [9.705, 6.043, 11.467], [1.41, 1.772, 5.861], [3.867, 3.888, 10.142], [2.364, 9.515, 6.386], [7.235, 5.285, 6.515], [6.174, 6.037, 14.456], [2.555, 3.126, 10.694], [0.423, 7.8, 9.874], [0.242, 4.777, 11.525], [6.6, 3.819, 11.143], [4.112, 3.984, 8.578], [5.928, 7.349, 8.525], [10.37, 1.303, 6.178], [6.821, 5.215, 10.332], [1.65, 5.544, 11.97], [1.483, 3.366, 7.87], [7.597, 0.061, 11.997], [4.664, 8.975, 10.656], [10.259, 3.933, 12.804], [3.85, 5.422, 10.665], [8.346, 4.826, 5.399], [7.902, 8.94, 14.186], [3.402, 5.416, 22.791], [10.401, 0.165, 22.788], [8.697, 9.428, 20.719], [6.901, 7.943, 22.6], [1.398, 6.618, 20.921], [0.927, 7.578, 15.648], [1.018, 5.434, 19.294], [8.089, 2.292, 14.555], [6.891, 4.653, 18.369], [8.664, 4.778, 16.426], [10.402, 3.942, 24.176], [5.296, 9.334, 20.845], [8.65, 2.648, 24.548], [8.638, 6.883, 20.925], [1.651, 1.278, 23.07], [3.794, 8.014, 15.512], [5.151, 7.9, 24.556], [3.402, 3.94, 24.173], [3.359, 6.882, 19.011], [5.153, 1.277, 23.07], [10.316, 9.958, 18.802], [2.26, 3.941, 19.46], [6.985, 9.756, 18.9], [3.4, 2.689, 22.587], [10.359, 8.592, 17.022], [5.203, 6.788, 20.887], [1.655, 5.088, 24.607], [3.401, 0.162, 22.785], [8.652, 6.534, 23.088], [1.651, 2.648, 24.541], [3.76, 9.629, 18.978], [3.421, 2.721, 20.461], [8.652, 10.344, 24.604], [10.402, 5.418, 22.795], [7.038, 8.226, 20.508], [10.401, 9.197, 24.183], [8.567, 0.478, 19.285], [1.826, 8.894, 17.637], [5.152, 2.647, 24.542], [10.394, 2.693, 22.589], [2.676, 7.203, 17.004], [5.152, 5.087, 24.606], [10.352, 8.251, 20.528], [10.393, 7.944, 22.602], [8.649, 7.901, 24.562], [8.715, 7.454, 16.718], [6.9, 2.691, 22.588], [8.595, 1.582, 20.887], [8.651, 1.281, 23.073], [8.51, 5.939, 18.129], [5.154, 6.529, 23.084], [6.903, 3.94, 24.176], [1.927, 1.321, 20.741], [1.644, 5.524, 17.346], [1.707, 9.16, 20.532], [3.547, 8.226, 20.515], [3.402, 9.196, 24.18], [6.904, 5.416, 22.792], [1.653, 10.343, 24.601], [1.969, 0.128, 19.048], [5.15, 10.343, 24.602], [1.649, 7.901, 24.554], [8.653, 5.089, 24.608], [5.325, 0.362, 19.43], [5.235, 5.784, 19.049], [6.902, 9.195, 24.182], [4.977, 4.081, 20.083], [1.652, 6.53, 23.084], [6.902, 0.163, 22.788], [3.399, 7.941, 22.599], [10.307, 7.23, 18.738], [9.192, 6.306, 14.443], [9.186, 1.63, 17.452], [4.643, 6.052, 17.042], [4.641, 9.662, 13.256], [5.792, 7.524, 15.922], [5.832, 1.387, 13.617], [3.748, 1.612, 18.741], [6.859, 1.785, 18.884], [2.124, 9.454, 14.156], [5.239, 3.509, 15.02], [1.354, 1.358, 17.507], [5.135, 1.542, 21.0], [7.202, 3.332, 20.4], [2.903, 3.358, 16.786], [6.819, 7.09, 18.812], [9.712, 4.685, 19.156], [7.547, 3.022, 16.59], [9.902, 1.944, 13.523]]}, "structure_after_r2SCAN": {"cell_angstrom": [10.5, 10.5, 30.0], "elements": "O Si Si Si O O O Si O O O Si Si O Si O Si Si Si O Si O O Si O O O Si Si O O O O O Si O O Si O O Si O O O O Si O O Si O O O O Si O Si O O O Si Si O O Si O O O O O O O O O O O O O O O Hf O O O Hf O O O Hf O O Hf O Hf O O O O Hf O O O Hf O O Hf O O Hf Hf Hf O O O Hf O Hf O O O O O Hf Hf Hf Hf O O O Hf Hf O O Hf O O O Hf Hf Hf O Hf O O O Ba O O O Bi Ba O O Ba O O O Bi Ba O O Bi Bi", "tags": "001111000001101110010001101001100011101001111100110101001111100011011110122121111112121212212111211222211221211221212212121221111222122211212221111111111111111111", "positions_angstrom": [[3.377, 3.662, 6.069], [4.443, 4.417, 7.053], [7.104, 6.428, 9.261], [0.357, 1.498, 16.518], [6.554, 8.068, 12.154], [3.803, 7.397, 12.426], [4.053, 10.207, 8.518], [3.452, 9.07, 7.515], [10.32, 10.194, 5.882], [0.429, 7.787, 7.166], [9.6, 4.135, 7.38], [4.975, 8.548, 12.155], [4.687, 10.421, 9.963], [0.727, 4.237, 5.425], [5.579, 4.571, 13.897], [3.609, 0.824, 10.733], [9.575, 7.473, 10.731], [1.226, 7.245, 8.514], [0.24, 4.218, 8.499], [4.077, 4.953, 13.273], [5.361, 7.169, 6.997], [0.87, 9.965, 8.337], [9.397, 2.346, 5.392], [7.806, 9.045, 12.61], [0.919, 1.202, 10.122], [4.699, 8.564, 6.611], [7.698, 2.507, 10.786], [9.644, 3.925, 5.794], [10.428, 0.563, 9.012], [9.229, 8.506, 11.946], [8.958, 0.322, 9.727], [4.219, 6.012, 6.93], [7.773, 5.666, 8.025], [6.551, 6.678, 6.005], [2.211, 1.578, 11.077], [5.216, 3.115, 10.691], [10.491, 3.98, 10.099], [0.819, 9.331, 6.837], [0.67, 2.508, 15.262], [2.749, 7.837, 8.352], [1.814, 3.294, 6.272], [8.237, 7.428, 9.823], [1.837, 1.326, 12.598], [10.631, 10.516, 15.854], [6.557, 3.982, 12.683], [3.368, 5.857, 12.124], [6.019, 4.172, 6.66], [0.948, 5.666, 8.61], [7.627, 0.876, 10.508], [6.199, 0.54, 9.812], [9.992, 1.498, 7.759], [9.791, 6.058, 11.485], [1.41, 1.772, 5.861], [3.913, 3.888, 10.148], [2.364, 9.515, 6.386], [7.235, 5.285, 6.515], [6.378, 5.891, 14.394], [2.582, 3.146, 10.683], [0.418, 7.814, 9.865], [0.349, 4.807, 11.51], [6.642, 3.754, 11.091], [4.112, 3.984, 8.578], [5.928, 7.349, 8.525], [10.37, 1.303, 6.178], [6.836, 5.196, 10.325], [1.748, 5.603, 11.97], [1.483, 3.366, 7.87], [7.614, 0.088, 11.949], [4.739, 8.959, 10.609], [10.427, 3.96, 12.796], [3.932, 5.42, 10.673], [8.346, 4.826, 5.399], [7.83, 9.192, 14.173], [3.768, 5.646, 22.729], [10.767, 0.395, 22.726], [9.055, 9.658, 20.66], [7.267, 8.174, 22.538], [1.794, 6.875, 20.861], [1.303, 7.797, 15.574], [1.42, 5.69, 19.238], [8.382, 2.465, 14.638], [7.271, 4.903, 18.339], [9.09, 4.951, 16.487], [10.768, 4.172, 24.114], [5.66, 9.579, 20.79], [9.016, 2.879, 24.486], [8.989, 7.104, 20.8], [2.017, 1.509, 23.008], [4.285, 8.236, 15.519], [5.517, 8.131, 24.494], [3.768, 4.171, 24.111], [3.73, 7.147, 18.931], [5.519, 1.508, 23.008], [10.685, 10.182, 18.74], [2.703, 4.228, 19.392], [7.35, 10.001, 18.837], [3.766, 2.92, 22.525], [10.739, 8.802, 16.993], [5.552, 7.029, 20.824], [2.021, 5.319, 24.545], [3.767, 0.393, 22.722], [9.018, 6.764, 23.026], [2.017, 2.878, 24.479], [4.119, 9.873, 18.929], [3.803, 2.957, 20.408], [9.018, 10.575, 24.542], [10.768, 5.648, 22.733], [7.389, 8.46, 20.445], [10.767, 9.428, 24.121], [8.936, 0.707, 19.241], [2.217, 9.147, 17.513], [5.518, 2.877, 24.48], [10.76, 2.924, 22.527], [3.076, 7.428, 16.944], [5.518, 5.318, 24.544], [10.726, 8.505, 20.488], [10.759, 8.175, 22.539], [9.015, 8.132, 24.5], [9.137, 7.613, 16.659], [7.266, 2.922, 22.526], [8.977, 1.814, 20.828], [9.017, 1.512, 23.011], [8.9, 6.189, 18.163], [5.52, 6.76, 23.022], [7.269, 4.171, 24.114], [2.3, 1.575, 20.652], [1.985, 5.785, 17.272], [2.069, 9.414, 20.456], [3.908, 8.472, 20.464], [3.768, 9.427, 24.117], [7.27, 5.647, 22.73], [2.019, 10.574, 24.539], [2.339, 0.374, 18.981], [5.516, 10.574, 24.54], [2.015, 8.132, 24.492], [9.019, 5.32, 24.546], [5.686, 0.598, 19.383], [5.576, 5.985, 19.02], [7.268, 9.426, 24.12], [5.388, 4.311, 20.087], [2.018, 6.761, 23.022], [7.268, 0.394, 22.726], [3.765, 8.172, 22.537], [10.71, 7.483, 18.696], [9.832, 6.28, 14.531], [9.538, 1.882, 17.43], [4.929, 6.09, 17.002], [4.752, 9.785, 13.121], [6.208, 7.43, 15.836], [6.295, 1.076, 14.176], [4.122, 1.859, 18.67], [7.242, 2.047, 18.854], [2.433, 9.728, 14.227], [5.339, 3.409, 14.971], [1.706, 1.561, 17.402], [5.499, 1.777, 20.939], [7.614, 3.581, 20.401], [3.249, 3.601, 16.741], [7.138, 7.327, 18.738], [10.127, 4.924, 19.134], [7.879, 3.27, 16.671], [10.096, 1.991, 13.515]]}, "run_times": ["melt and quench of 2 cells with the learned potential PET-MAD, 64 runs (162 atoms): 2,281 to 5,493 s each on 4 vCPUs (AMD EPYC, Intel Xeon).", "r²SCAN relaxation, 128 runs (162 atoms): 98 to 1,058 s each on 16 vCPUs (AMD EPYC, Intel Xeon).", "HSE06 single point, 4 runs (162 atoms): 398 to 1,083 s each on 16 vCPUs (AMD EPYC, Intel Xeon)."]}